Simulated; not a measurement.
{"material": "amorphous Hf₀.₇Si₀.₃O₂ on Ge", "family": "amorphous insulators on silicon, germanium and other cubic channels", "design": {"channel": "Ge", "host": "Hf", "guest": "Si", "share": 0.3, "nitrogen": 0}, "what": "one cell of amorphous Hf₀.₇Si₀.₃O₂", "formula": "Hf24O68Si10", "method": "Quenched from the melt with the learned potential PET-MAD, which also gave the vibrations, and relaxed with its cell in r²SCAN (our DFT code). The gap with vibrations is from one snapshot, so its difference from the gap at rest is noisy. A gap is at Γ. It passes over one filled level for every 20 anions, and up to as many empty ones that are spread over fewer than ten atoms. The optical permittivity is from r²SCAN in VASP.", "check_against_measurements": {"summary": "This method failed its check, against internal photoemission from one group on 12 channels and photoemission from seven groups on silicon. Between channels, a change in the insulator's conduction edge over the channel's valence edge was 0.68 eV off (root mean square), where 0.5 was allowed and predicting no change gives 0.70. A change of insulator was 0.69 eV off for electrons, against 0.64, and 0.87 for holes, against 0.92. Without silica, both were about twice as far off as predicting no change. Against internal photoemission, the conduction edges of insulators other than silica lay 0.5 eV too low on silicon, on average, and 0.5 eV too high on germanium. Barriers for holes were 0.7 eV too high on average, and Al₂O₃'s and HfO₂'s on silicon 0.9 to 2.3 eV too high. Nine of the alloy channels weren't compared, SiGe among them. The channel's gap, which the barrier for electrons subtracts, is unchecked, as are the density, the permittivity and the bonds.", "properties": {}}, "caveats": ["By our own rule, a cell is partly crystallised if its cations' strongest Bragg peak is over half a perfect crystal's. Glassy ones have 0.15 to 0.4 of it, and some lie between.", "The hybrid's gaps of these glasses can miss those of real films by about 2 eV either way. Silica's is 9.9 eV against a measured 8.9 (Afanas'ev and Stesmans, 2000)."], "quench_ps": 13.8, "partly_crystallised": false, "density_g_cm3": 6.48, "optical_permittivity_zz": 3.306, "gap_ev": {"r2scan": 4.589, "hse06": 5.678, "dielectric_dependent_pbe0": 6.931, "dielectric_dependent_pbe0_with_vibrations": 7.068}, "cations": {"Hf": {"anions_around": 5.875, "median_bond_angstrom": 2.089}, "Si": {"anions_around": 4.0, "median_bond_angstrom": 1.632}}, "largest_force_left_ev_angstrom": 0.021, "structure_from_learned_potential": {"lattice_angstrom": [[11.358, 0.0, 0.0], [0.0, 11.358, 0.0], [0.0, 0.0, 11.358]], "sites_fractional": [["Hf", 0.9472, 0.199, 0.0738], ["Hf", 0.7168, 0.4279, 0.0526], ["O", 0.1261, 0.5514, 0.339], ["O", 0.5659, 0.3273, 0.0551], ["Si", 0.0532, 0.0255, 0.5865], ["O", 0.8775, 0.4171, 0.7112], ["O", 0.4227, 0.8338, 0.5151], ["Hf", 0.114, 0.9832, 0.1428], ["O", 0.8852, 0.6718, 0.7443], ["O", 0.6164, 0.9142, 0.6839], ["Hf", 0.9982, 0.1522, 0.3736], ["O", 0.7231, 0.7421, 0.0722], ["O", 0.6085, 0.0623, 0.9104], ["Si", 0.6035, 0.6946, 0.1367], ["Si", 0.2657, 0.3644, 0.631], ["Hf", 0.487, 0.6854, 0.4053], ["O", 0.6782, 0.3426, 0.5402], ["O", 0.0478, 0.8229, 0.1879], ["O", 0.2517, 0.6554, 0.1648], ["O", 0.3299, 0.4512, 0.2361], ["Hf", 0.5692, 0.0778, 0.7012], ["O", 0.1451, 0.1733, 0.0884], ["O", 0.1842, 0.7869, 0.443], ["O", 0.2358, 0.673, 0.6706], ["O", 0.1633, 0.4436, 0.5717], ["O", 0.1405, 0.2562, 0.328], ["O", 0.7983, 0.5527, 0.9418], ["O", 0.3014, 0.2206, 0.6051], ["Hf", 0.2011, 0.2091, 0.9153], ["O", 0.922, 0.2897, 0.2636], ["Si", 0.254, 0.5672, 0.274], ["Hf", 0.0072, 0.888, 0.8627], ["O", 0.3975, 0.0178, 0.701], ["Hf", 0.5145, 0.1616, 0.0279], ["Si", 0.7537, 0.0555, 0.8821], ["O", 0.1501, 0.7868, 0.8588], ["O", 0.5447, 0.1224, 0.5399], ["O", 0.3939, 0.242, 0.188], ["O", 0.0191, 0.2637, 0.9142], ["Si", 0.2143, 0.465, 0.8856], ["Hf", 0.1786, 0.6176, 0.5185], ["O", 0.3852, 0.8203, 0.2953], ["O", 0.3813, 0.0727, 0.3609], ["O", 0.9828, 0.9676, 0.4731], ["Hf", 0.347, 0.796, 0.1298], ["O", 0.0778, 0.5019, 0.8776], ["O", 0.7467, 0.1342, 0.7573], ["O", 0.8842, 0.3672, 0.0625], ["O", 0.9686, 0.0748, 0.2078], ["O", 0.5986, 0.7243, 0.2756], ["Hf", 0.9835, 0.4582, 0.2669], ["O", 0.8925, 0.4503, 0.4364], ["Hf", 0.5155, 0.4095, 0.2343], ["Hf", 0.9272, 0.4194, 0.8871], ["O", 0.5448, 0.2593, 0.7206], ["O", 0.1918, 0.1091, 0.7741], ["Hf", 0.8868, 0.7379, 0.1516], ["O", 0.5292, 0.5157, 0.3666], ["O", 0.1518, 0.9793, 0.3221], ["Hf", 0.7842, 0.7179, 0.8753], ["O", 0.2731, 0.9414, 0.0861], ["O", 0.7328, 0.6077, 0.5667], ["O", 0.5263, 0.264, 0.356], ["O", 0.0401, 0.0086, 0.9789], ["O", 0.0463, 0.1609, 0.5502], ["O", 0.2498, 0.3716, 0.9883], ["O", 0.9301, 0.7666, 0.9736], ["Hf", 0.8928, 0.5627, 0.5978], ["Si", 0.2574, 0.71, 0.8071], ["Hf", 0.0254, 0.83, 0.3756], ["O", 0.2404, 0.365, 0.7763], ["O", 0.3637, 0.1571, 0.9516], ["O", 0.6233, 0.4772, 0.7281], ["O", 0.3223, 0.6131, 0.3949], ["O", 0.0103, 0.9625, 0.7037], ["O", 0.5174, 0.6517, 0.5878], ["O", 0.2872, 0.5863, 0.8792], ["O", 0.1028, 0.4264, 0.1493], ["O", 0.631, 0.7018, 0.7692], ["O", 0.7453, 0.3396, 0.8966], ["Hf", 0.7125, 0.3245, 0.7292], ["Hf", 0.7737, 0.3251, 0.3892], ["Hf", 0.3008, 0.9259, 0.416], ["Si", 0.4634, 0.1524, 0.2814], ["O", 0.4985, 0.756, 0.0632], ["O", 0.6982, 0.3778, 0.2339], ["O", 0.008, 0.6672, 0.5133], ["O", 0.3777, 0.7855, 0.8146], ["O", 0.389, 0.4168, 0.5849], ["O", 0.8087, 0.923, 0.863], ["Hf", 0.5092, 0.2921, 0.5441], ["Hf", 0.2198, 0.307, 0.1864], ["O", 0.206, 0.0018, 0.5724], ["O", 0.8869, 0.5711, 0.1813], ["Hf", 0.4844, 0.8102, 0.681], ["O", 0.591, 0.5501, 0.1196], ["Si", 0.6293, 0.6006, 0.6648], ["Si", 0.2792, 0.089, 0.6663], ["O", 0.5444, 0.0851, 0.1853], ["O", 0.8157, 0.1208, 0.9933], ["O", 0.8699, 0.7795, 0.3182], ["O", 0.8323, 0.1726, 0.4276]]}, "structure_after_r2scan": {"lattice_angstrom": [[11.77, 0.441, 0.265], [0.441, 11.161, 0.388], [0.265, 0.388, 11.062]], "sites_fractional": [["Hf", 0.949, 0.171, 0.0226], ["Hf", 0.6985, 0.4112, 0.0487], ["O", 0.1441, 0.5574, 0.3459], ["O", 0.5301, 0.3582, 0.0827], ["Si", 0.0434, 0.0234, 0.5783], ["O", 0.8699, 0.3907, 0.7338], ["O", 0.4081, 0.8309, 0.5138], ["Hf", 0.119, 0.9801, 0.1504], ["O", 0.9063, 0.6175, 0.7745], ["O", 0.5882, 0.9439, 0.7041], ["Hf", 0.9966, 0.1592, 0.3561], ["O", 0.7393, 0.74, 0.0802], ["O", 0.6128, 0.0572, 0.9196], ["Si", 0.6161, 0.7042, 0.14], ["Si", 0.2325, 0.3602, 0.6321], ["Hf", 0.4853, 0.6875, 0.4146], ["O", 0.6793, 0.3421, 0.5438], ["O", 0.0484, 0.8225, 0.2096], ["O", 0.2809, 0.6519, 0.153], ["O", 0.3343, 0.4351, 0.2473], ["Hf", 0.5185, 0.1064, 0.7335], ["O", 0.1605, 0.1656, 0.0852], ["O", 0.1776, 0.7907, 0.4367], ["O", 0.2516, 0.6709, 0.6669], ["O", 0.1219, 0.4526, 0.5966], ["O", 0.1265, 0.2806, 0.3265], ["O", 0.7839, 0.5398, 0.9537], ["O", 0.2511, 0.2172, 0.6086], ["Hf", 0.2243, 0.1955, 0.914], ["O", 0.9225, 0.3141, 0.2646], ["Si", 0.2671, 0.5649, 0.2728], ["Hf", 0.0159, 0.8854, 0.8676], ["O", 0.3768, 0.0082, 0.6875], ["Hf", 0.5268, 0.1916, 0.0161], ["Si", 0.7429, 0.0424, 0.8563], ["O", 0.1592, 0.7857, 0.8531], ["O", 0.5009, 0.1594, 0.5611], ["O", 0.3817, 0.2016, 0.1624], ["O", 0.0433, 0.2697, 0.903], ["Si", 0.2166, 0.4583, 0.8932], ["Hf", 0.1923, 0.6197, 0.5194], ["O", 0.3779, 0.8233, 0.2813], ["O", 0.4028, 0.0553, 0.3596], ["O", 0.9863, 0.9658, 0.4653], ["Hf", 0.3618, 0.7975, 0.1104], ["O", 0.0856, 0.5051, 0.8928], ["O", 0.7164, 0.1329, 0.7344], ["O", 0.861, 0.3339, 0.0293], ["O", 0.9692, 0.0862, 0.1922], ["O", 0.5981, 0.7235, 0.284], ["Hf", 0.0174, 0.4499, 0.2863], ["O", 0.9058, 0.4425, 0.4523], ["Hf", 0.5168, 0.4253, 0.2481], ["Hf", 0.9354, 0.4397, 0.888], ["O", 0.5298, 0.2961, 0.7221], ["O", 0.1857, 0.0825, 0.7939], ["Hf", 0.8961, 0.7406, 0.1612], ["O", 0.5294, 0.5028, 0.4065], ["O", 0.1622, 0.0219, 0.3135], ["Hf", 0.7953, 0.7152, 0.8807], ["O", 0.2654, 0.9358, 0.0617], ["O", 0.7701, 0.6106, 0.5783], ["O", 0.4993, 0.2665, 0.3456], ["O", 0.041, 0.0017, 0.9839], ["O", 0.0295, 0.1624, 0.5393], ["O", 0.2653, 0.355, 0.992], ["O", 0.9394, 0.7604, 0.9745], ["Hf", 0.9204, 0.5312, 0.6042], ["Si", 0.2681, 0.7025, 0.8054], ["Hf", 0.0046, 0.8081, 0.3968], ["O", 0.238, 0.3597, 0.7818], ["O", 0.4006, 0.1588, 0.896], ["O", 0.6351, 0.4933, 0.7369], ["O", 0.3317, 0.6149, 0.3886], ["O", 0.9989, 0.9602, 0.7023], ["O", 0.5526, 0.6784, 0.5871], ["O", 0.2914, 0.5727, 0.8817], ["O", 0.1232, 0.446, 0.145], ["O", 0.661, 0.7171, 0.7714], ["O", 0.6635, 0.2955, 0.9216], ["Hf", 0.6996, 0.3224, 0.7357], ["Hf", 0.7842, 0.3354, 0.3895], ["Hf", 0.2937, 0.9299, 0.4036], ["Si", 0.4686, 0.1484, 0.2711], ["O", 0.5225, 0.7828, 0.0602], ["O", 0.692, 0.3704, 0.2375], ["O", 0.0157, 0.6647, 0.5245], ["O", 0.3831, 0.771, 0.8175], ["O", 0.341, 0.4208, 0.5653], ["O", 0.802, 0.9051, 0.845], ["Hf", 0.5046, 0.3303, 0.5406], ["Hf", 0.2271, 0.3029, 0.1785], ["O", 0.1907, 0.9959, 0.5719], ["O", 0.9171, 0.5737, 0.1981], ["Hf", 0.4798, 0.8329, 0.6787], ["O", 0.5962, 0.562, 0.1276], ["Si", 0.6593, 0.6189, 0.6691], ["Si", 0.2533, 0.0777, 0.6654], ["O", 0.5729, 0.1077, 0.1771], ["O", 0.8317, 0.104, 0.937], ["O", 0.859, 0.7846, 0.3276], ["O", 0.833, 0.1719, 0.4178]]}, "run_times": ["r²SCAN and HSE06 on the channel's crystal in our DFT code (8 atoms): 44 s on 16 vCPUs (Intel Xeon).", "melt, quench and vibrations of the glass with PET-MAD, 6 runs (102 atoms): 1,969 to 2,621 s each on 4 vCPUs (AMD EPYC).", "r²SCAN relaxation of the glass in our DFT code, 6 runs (102 atoms): 174 to 953 s each on 16 vCPUs (AMD EPYC, Intel Xeon).", "levels of the glass in our DFT code, once with HSE06 and twice with dielectric-dependent PBE0, 6 runs (102 atoms): 341 to 704 s each on 16 vCPUs (AMD EPYC, Intel Xeon).", "melt and quench of the insulator on the channel with PET-MAD, 10 runs (233 atoms): 659 to 1,211 s each on 16 vCPUs (AMD EPYC, Intel Xeon).", "r²SCAN relaxation of the stack in our DFT code, 10 runs (233 atoms): 395 to 790 s each on 16 vCPUs (Intel Xeon)."]}